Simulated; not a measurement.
{"formula": "CsNpSbO6", "space_group": "Imma", "property": "magnetic ground state among collinear orders", "method": {"name": "r²SCAN+U (U = 1 eV on Np)", "program": "dft", "known_error": "Our tests don't give its error for the magnetic order of a compound of Np or Pu, and it can choose the wrong order, or give one to a crystal that really has none."}, "notes": ["The moments are spins alone, and a site's is that within a sphere whose radius is about 0.4 of its atom's shortest bond.", "A label such as O3 counts that element's sites, in the structure's order.", "The values with spin–orbit coupling rest on a further run, with no atom moved and the spins started along c. All the others leave it out. A small change in an actinide's spin doesn't show that the coupling matters little.", "The moments on neptunium are the spins alone, without the orbital moment, which opposes the spin and is usually as large or larger. The real moments on neptunium, and their order, may be quite different, or they may vanish.", "With spin–orbit coupling a gap in r²SCAN+U is usually too narrow, so it needn't be nearer the real one than the gap without."], "caution": "Some of these results are doubtful; see the notes after them.", "structure": {"cell": {"a": 7.309, "b": 7.828, "c": 10.725}, "sites": [["Cs", "4e", 0, 0.25, 0.6145], ["Np", "4a", 0, 0, 0], ["Sb", "4c", 0.25, 0.25, 0.25], ["O", "4e", 0, 0.25, 0.3158], ["O", "4e", 0, 0.25, 0.9304], ["O", "16j", 0.1962, 0.0683, 0.1253]], "relaxed_in": "r²SCAN+U (U = 1 eV on Np)", "starting_structure": "a calculated one from the Alexandria database"}, "values": {"magnetic_order": "antiferromagnetic", "kind_of_order_is_decided_in_this_method": true, "net_moment_μB_per_formula_unit": 0.0, "site_moments_μB": {"Np": [1.04, -1.04], "O3": [0.04, -0.04]}, "with_spin_orbit": {"sizes_of_spin_moments_μB": {"Np": 0.97}}, "without_it_on_the_same_k_points": {"sizes_of_spin_moments_μB": {"Np": 1.04}}, "list_of_orders": [{"order": "the ground state's order (spins opposed in all of the Np–Np pairs at 3.91 Å, all at 6.49 Å and none at 7.31 Å)", "energy_meV_per_magnetic_atom": -8.7}, {"order": "spins opposed in all of the Np–Np pairs at 3.91 Å, half at 6.49 Å and all at 7.31 Å", "energy_meV_per_magnetic_atom": -7.9}, {"order": "spins opposed in all of the Np–Np pairs at 3.91 Å, none at 6.49 Å and none at 7.31 Å", "energy_meV_per_magnetic_atom": -7.4}, {"order": "spins opposed in half of the Np–Np pairs at 3.91 Å, half at 6.49 Å and all at 7.31 Å", "energy_meV_per_magnetic_atom": -4.2}, {"order": "parallel spins", "energy_meV_per_magnetic_atom": 0}]}, "ground_state": {"method": "r²SCAN+U", "program": "dft", "energy_above_hull_meV_per_atom": 0}, "notes_on_the_results": {"notes": ["By their coarse meshes of k-points, the list's energies can be several meV off.", "Spins are opposed in all of the Np–Np pairs at 3.91 Å. The spins form alternating (011) layers, 3.2 Å apart.", "This is the lowest state found from nine collinear starts. The list's distances and energies, per Np, are from rougher runs with fewer k-points, on the structure relaxed from parallel spins. With the full k-points, and relaxed only where that promised a gain, this state lies 8.7 meV per Np below parallel spins. Relaxing this order promised next to no gain, so its structure is the one to which the parallel start relaxed. The list leaves out further states, from −4.2 up.", "The electrons with a U may settle in several states, and this is the lowest that a search found in this cell."]}}